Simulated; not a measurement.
{"fragment": "Cu(dmap)2", "formula": "CuC10H24N2O2", "abbreviations": {"dmap": "1-dimethylamino-2-propoxide, C5H12NO"}, "face": "θ-CuAl₂(001)", "about": "Part of a network of reactions for the thermal atomic layer deposition of CuAl2 on itself. The slab was cut from the crystal at rev-vdW-DF2's lattice (a = 6.044, c = 4.870 Å), and is 7.1 Å thick, with its lowest 55% of atoms held and Al outermost. In rev-vdW-DF2 it had the lowest surface energy of 29 endings of 9 low-index faces that aren't polar, each in its smallest cell, at chemical potentials midway between those of the film's equilibria with its two neighbouring solids. In rev-vdW-DF2's tests of this slab with Cl, CO and an adatom, a finer k-mesh than the energies' moved an energy of adsorption by up to 0.07 eV (5.8%), a wider cell (where the site was the same) by 0.02 eV (1.8%), and more held layers by 0.10 eV (8.0%), where the percentages are of those energies' mean size. The film is taken to be this form of the crystal, though it may grow in another, or be amorphous.", "method": "Plane-wave PAW DFT. rev-vdW-DF2 made the structures and vibrations, from starts that learned potentials proposed, and r²SCAN+rVV10, optB88-vdW and RPBE are single points on those structures. optB88-vdW is close kin to rev-vdW-DF2, so their agreement shows little, and RPBE has no dispersion, so it binds large fragments too weakly. A star marks what is adsorbed. Each fragment is alone in its cell on a clean face, where a film that grows is crowded and rough. Energies are electronic, with no zero-point energy unless they say so. The slab is Al80Cu30, with its lowest 60 atoms held, in a cell of 1.83 nm² by 25 Å, with a dipole correction. Its k-mesh is 2×2 shifted for structures and 3×3 for energies, which are extrapolated from a Gaussian smearing of 0.2 eV. Each energy had a search for lower electronic states. rev-vdW-DF2's also tested for a magnet, and the other methods have spin only where it found one. Free molecules and solids were relaxed in rev-vdW-DF2 too, in cells and meshes of their own, and each method has one cutoff for them and the slab. Atoms count as bonded within 1.22 times the sum of their covalent radii plus 0.1 Å, and hollows of different stacking aren't told apart. Wavenumbers are with the slab held still, so by the reduced mass the stretch of a bond to one of its atoms is too low, by up to about half where that atom is much the lighter.", "search": "The learned potential PET-MAD relaxed 112 starts, which were made by bringing the free molecule down onto the face, so a form that lies behind a barrier isn't among them. It then tried 96 changes to the lowest. Another learned potential relaxed 144 more starts. DFT relaxed 5 of the proposed structures. Its state came from none of those searches' starts, but from a second search or a saddle's descent.", "known_errors": ["Against 9 binding energies of H, O and small molecules on Ru, Rh and Ir, derived from measurements, the mean absolute error was 0.33 eV (29% of the mean size) in rev-vdW-DF2, 0.49 (43%) in r²SCAN+rVV10, 0.33 (29%) in optB88-vdW and 0.29 (25%) in RPBE. In rev-vdW-DF2, all of them were too strong. RPBE's error is mostly that of NH₃ and two alkanes, which it binds too weakly or not at all. In rev-vdW-DF2, 7 differences between them of over 0.2 eV (0.61 on average) were 25% off, and 100% had the right sign. So rev-vdW-DF2 missed our pass mark (0.2 eV and 25%, with differences under 50% off and 85% right in sign). Trends between faces are barely tested. No measured case had a halogen, a precursor or a large ligand, or was on Mo or a compound.", "In all 26 whole reactions that were checked against tabulated enthalpies (of metal halides, carbonyls and RuO₄), all four methods put the way from the gaseous precursor to the film too far uphill, by a mean 1.6 to 1.9 eV a molecule (47% to 57% of the mean size). Their spread doesn't show this error, and how it's shared among the steps is unknown.", "A random 75 early fragments were searched again, about three times as hard and from another seed. In rev-vdW-DF2 that found a state over 0.1 eV lower (3% of a mean formation energy) in 6 of them, by at most 0.8 eV. The larger ones among them had had about 50 to 65 starts on PET-MAD, where later ones have 112."], "first_starts_that_became_something_else_on_PET-MAD": {"Cu(dmap)* + dmap*": 8}, "adsorption_energy_eV": {"reaction": "Cu(dmap)2(g) → Cu(dmap)2*", "unpaired_electrons_in_the_gas": 1, "rev-vdW-DF2": -4.84, "r²SCAN+rVV10": -5.05, "optB88-vdW": -5.02, "RPBE": -2.65, "range": "2.40 eV, 55% of their mean size (0.21 eV without RPBE)", "signs": "agree"}, "formation_energy_eV": {"reaction": "Cu(solid) + 10 CH4(g) + 2 H2O(g) + 2 NH3(g) → Cu(dmap)2* + 13 H2(g)", "rev-vdW-DF2": 5.69, "r²SCAN+rVV10": 6.47, "optB88-vdW": 5.27, "RPBE": 10.45, "range": "5.18 eV, 74% of their mean size (1.20 eV without RPBE)", "signs": "agree"}, "desorption": {"about": "Whole, by detailed balance with an ideal gas, assuming that every collision sticks with no barrier, on 15 sites a nm². It may react sooner. The adsorbate's atoms vibrate harmonically on a rigid slab, with imaginary modes and those under 50 cm⁻¹ raised to that, which understates the entropy of what is loosely bound.", "°C": [200, 300, 400], "rev-vdW-DF2_zero_point_change_on_adsorbing_eV": 0.05, "free_energy_of_adsorption_at_10_Pa_eV": {"rev-vdW-DF2": [-3.25, -2.94, -2.62], "r²SCAN+rVV10": [-3.47, -3.15, -2.84], "optB88-vdW": [-3.43, -3.11, -2.8], "RPBE": [-1.06, -0.74, -0.43]}, "log10_rate_constant_per_s": {"rev-vdW-DF2": [-31.0, -22.2, -16.0], "r²SCAN+rVV10": [-33.2, -24.0, -17.6], "optB88-vdW": [-32.8, -23.7, -17.3], "RPBE": [-7.6, -2.9, 0.4], "range": [25.6, 21.1, 18.0], "range_without_RPBE": [2.2, 1.8, 1.6]}}, "in_rev-vdW-DF2": {"bonded": "Cu to 4 Al and 1 Cu; O to 1 Al; N to 1 Al; O to 2 Al", "bonds_to_the_slab_Å": {"Cu1–Cu(s)": [2.37], "Cu1–Al(s)": [2.55, 2.7, 2.76, 2.77], "O8–Al(s)": [1.81], "N12–Al(s)": [2.26], "O27–Al(s)": [1.88, 1.93]}, "own_bonds_Å": {"C2–C6": 1.53, "C6–O8": 1.42, "C6–C9": 1.54, "C9–N12": 1.49, "N12–C13": 1.48, "N12–C17": 1.48, "C21–C25": 1.52, "C25–O27": 1.44, "C25–C28": 1.53, "Cu1–N31": 2.1, "C28–N31": 1.49, "N31–C32": 1.48, "N31–C36": 1.49}, "bader_charge_e": -1.96, "bader_charges_e": {"Cu1": -0.06, "C2": 0.03, "C6": 0.52, "O8": -1.33, "C9": 0.27, "N12": -1.08, "C13": 0.28, "C17": 0.28, "C21": 0.01, "C25": 0.47, "O27": -1.46, "C28": 0.29, "N31": -0.93, "C32": 0.31, "C36": 0.28}, "work_function_eV": {"clean": 4.06, "with_it": 2.76}, "d_band_centre_of_the_bonded_atoms_when_clean_eV": -3.81, "largest_move_of_a_slab_atom_Å": 0.49, "wavenumbers_cm-1": "53 55 67 71 79 94 99 117 126 135 143 161 175 182 199 206 208 229 237 241 257 277 280 302 309 311 330 330 340 422 425 438 451 457 467 497 509 577 643 780 820 840 856 899 908 917 932 970 979 997 1006 1034 1042 1067 1073 1084 1084 1104 1127 1142 1157 1161 1170 1212 1222 1270 1275 1298 1314 1330 1330 1347 1353 1360 1370 1381 1387 1398 1408 1417 1422 1422 1424 1427 1431 1435 1437 1439 1441 1446 1447 1450 1469 2781 2827 2861 2871 2883 2888 2889 2898 2930 2933 2942 2975 2978 2992 2994 2994 3002 3014 3018 3023 3028 3034 3037 3072", "poses_and_their_eV_above_it_on_the_structures_mesh": [["Cu to 4 Al and 1 Cu; O to 1 Al; N to 1 Al; O to 2 Al", 0.0], ["Cu to 3 Al; O to 1 Al; N to 1 Al; O to 2 Al", 0.27], ["Cu to 3 Al; O to 1 Al (×2); N to 1 Al", 0.28], ["Cu to 3 Al; O to 1 Al (×2); N to 1 Al", 0.29], ["Cu to 3 Al; O to 1 Al (×2); N to 1 Al", 0.38]], "structure_Å": "Cu1 0.00 0.00 1.35; C2 -2.07 -2.64 4.09; H3 -3.08 -2.33 3.78; H4 -1.63 -1.84 4.70; H5 -2.17 -3.54 4.73; C6 -1.22 -2.94 2.86; H7 -1.70 -3.78 2.32; O8 -1.21 -1.81 1.99; C9 0.22 -3.36 3.22; H10 0.90 -2.57 2.87; H11 0.34 -3.47 4.32; N12 0.68 -4.63 2.59; C13 2.10 -4.83 2.97; H14 2.19 -4.88 4.07; H15 2.70 -3.99 2.59; H16 2.47 -5.76 2.52; C17 -0.10 -5.76 3.14; H18 -0.02 -5.76 4.25; H19 -1.16 -5.67 2.86; H20 0.28 -6.70 2.74; C21 3.87 1.31 3.27; H22 4.85 1.52 2.80; H23 3.89 1.75 4.28; H24 3.78 0.22 3.36; C25 2.76 1.93 2.44; H26 3.07 2.98 2.22; O27 2.66 1.24 1.18; C28 1.37 2.08 3.06; H29 1.50 2.54 4.07; H30 0.81 2.80 2.44; N31 0.50 0.88 3.19; C32 1.09 -0.10 4.12; H33 1.41 0.38 5.06; H34 1.95 -0.60 3.65; H35 0.34 -0.86 4.35; C36 -0.80 1.34 3.75; H37 -0.65 1.75 4.77; H38 -1.49 0.48 3.80; H39 -1.23 2.10 3.10; Cu(s) -0.18 -0.17 -1.00; Al(s) -1.95 1.33 0.04; Al(s) 1.29 1.63 -0.12; Al(s) -1.62 -1.93 0.23; Al(s) 1.57 -1.83 -0.02; Al(s) 0.67 -4.36 0.34; Al(s) 4.03 0.76 -0.03"}, "notes_on_the_results": {"doubts": ["It is 0.27 eV higher in rev-vdW-DF2 in the lowest pose found with no bond past the usual limit."]}, "run_times": ["a search for a fragment's poses with the learned potential PET-MAD (149 atoms): 1,717 s on 16 vCPUs (AMD EPYC).", "relaxations with a learned potential, and not DFT (149 atoms): 54 s on one shared H100.", "rev-vdW-DF2 relaxation of a slab, 6 runs (110 to 149 atoms): 31 to 382 s each on 16 vCPUs (AMD EPYC, Intel Xeon).", "rev-vdW-DF2 single point on a slab, with a search for lower electronic states, 3 runs (110 to 149 atoms): 31 to 241 s each on 16 vCPUs (AMD EPYC).", "r²SCAN+rVV10 single point on a slab, with a search for lower electronic states, 2 runs (110 to 149 atoms): 165 to 270 s each on 16 vCPUs (AMD EPYC).", "optB88-vdW single point on a slab, with a search for lower electronic states, 2 runs (110 to 149 atoms): 66 to 161 s each on 16 vCPUs (AMD EPYC, Intel Xeon).", "RPBE single point on a slab, with a search for lower electronic states, 2 runs (110 to 149 atoms): 41 to 100 s each on 16 vCPUs (AMD EPYC).", "rev-vdW-DF2 force constants of an adsorbate by finite differences in the DFT code, 7 runs (149 atoms): 694 to 2,845 s each on 16 vCPUs (AMD EPYC, Intel Xeon)."]}